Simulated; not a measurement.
{"material": "amorphous Si₅₄Mg₄₆ oxide", "family": "silicate glasses and oxynitrides", "design": {"base": "Si", "second": "Mg", "second_percent": 46, "third": null, "third_percent": 0, "fourth": null, "fourth_percent": 0, "nitrogen": 0}, "nominal_atomic_percent": {"Mg": 18.11, "O": 60.63, "Si": 21.26}, "method": "The learned potential PET-MAD-S 1.6 cooled 6 melts of about 99 atoms (starting temperature 3600 to 4200 K) at 79 to 92 K/ps, with its pressure corrected to DFT's, to 45% of their starting temperature, and then to 300 K in a few ps. r²SCAN+rVV10 then relaxed each glass's atoms and volume at 0 K. Springs kept the hot anions from pairing. So fast a quench leaves more disorder than a real glass has, and the composition may really crystallise or unmix. VASP then calculated the cells in r²SCAN+rVV10 at one k-point, without spin. A cell counts as relaxed if no force is over 0.15 eV/Å. A learned potential proposes how the ions follow a strain or a field, and directions in which it slides are pinned. That can leave one cell's modulus a fifth too high. The moduli are Voigt's averages, an upper bound. Neighbours are counted within 1.32 times the cation's usual distance to its three nearest anions, and their means are over the cations. The mean bond length averages each kind of bond's median. The formation energy is from the elements' crystals and molecules, whose runs had their own cutoff and k-meshes, with no correction. The electrons' responses are plain r²SCAN's. The spectrum is of independent electrons on a finer mesh, with the empty bands raised by HSE06's shift. Tauc's line is fitted where α is 30,000 to 200,000 per cm, and no gap is given where it ends well below the cells' lowest transitions. The index is at 633 nm, from ε∞ in a finite field, with that spectrum's dispersion.", "check_against_measurements": {"summary": "Against measurements on dense films and bulk glasses of oxides and oxynitrides, this method's mean error, and its root-mean-square error in a change, were: density 1% low and 5% (45 cases); Young's modulus 18% low and 21% (29 cases); index 1% high and 3% (34 cases); dielectric constant κ 3% low and 37% (76 cases); Tauc gap 13% low and 23% (31 cases, and 1 with no value). Over amorphous materials of all sorts, they were 1% high and 2% for 50 bond lengths, and 1% high and 13% for 53 coordination numbers. No formation energy or thermal conductivity was compared.", "properties": {"density": {"bar": "met", "least_change_taken_as_resolved": "12%"}, "Young's modulus": {"bar": "missed, with an error in a change of 21% (23% among films), against a bar of 11% and 64% for predicting no change", "least_change_taken_as_resolved": "26%"}, "refractive index": {"bar": "missed, with an error in a change of 4.1% among films, against a bar of 3.5% and 19% for predicting no change", "least_change_taken_as_resolved": "7%"}, "dielectric constant κ": {"bar": "missed, with an error in a change of 37% (45% among films), against a bar of 15% and 90% for predicting no change", "least_change_taken_as_resolved": "45%"}, "Tauc gap": {"bar": "missed, with an error in a change of 23%, against a bar of 9% and 39% for predicting no change", "least_change_taken_as_resolved": "26%"}, "mean bond length": {"bar": "missed, with an error in a change of 2.7% among films, against a bar of 2% and 22% for predicting no change", "least_change_taken_as_resolved": "4%"}, "mean coordination number": {"bar": "missed, with an error in a change of 13% (15% among films), against a bar of 10% and 69% for predicting no change", "least_change_taken_as_resolved": "17%"}}}, "density_g_per_cm3": {"mean": 2.703, "standard_error": 0.034, "cells": 6}, "youngs_modulus_gpa": {"mean": 90.883, "standard_error": 3.697, "cells": 6}, "refractive_index": {"mean": 1.573, "standard_error": 0.009, "cells": 4}, "static_dielectric_constant": {"mean": 6.222, "standard_error": 0.202, "cells": 4}, "tauc_gap_ev": {"mean": 5.9, "standard_error": 0.115, "cells": 4}, "mean_coordination": {"mean": 4.359, "standard_error": 0.021, "cells": 6}, "mean_bond_length_angstrom": {"mean": 1.83, "standard_error": 0.003, "cells": 6}, "formation_energy_ev_per_atom": {"mean": -2.986, "standard_error": 0.003, "cells": 6}, "reuss_lower_bound_on_youngs_modulus_gpa": 78.91, "neighbours": {"Mg": {"O": {"number": 4.759, "median_distance_angstrom": 2.03}}, "O": {"Mg": {"number": 1.428, "median_distance_angstrom": 2.03}, "Si": {"number": 1.406, "median_distance_angstrom": 1.626}}, "Si": {"O": {"number": 4.016, "median_distance_angstrom": 1.626}}}, "spectrum": {"note": "Near and below the gap it includes the defect states that so fast a quench leaves.", "photon_energy_ev": [4.9, 5.4, 5.9, 6.4, 6.9, 7.4, 7.9, 8.4, 8.9], "epsilon_2": [0.0, 0.001, 0.009, 0.048, 0.135, 0.295, 0.465, 0.635, 0.839]}, "notes_on_the_results": {"remarks": ["HSE06's highest filled and lowest empty levels at Γ, which may be a defect's, lie 5.45, 5.19, 5.78, 5.56 eV apart in the cells. It puts the six levels on each side of the gap 1.14 eV further apart, on average, than r²SCAN does.", "Tauc's line is fitted to the cells' mean r²SCAN spectrum of independent electrons, raised by that much, where α is 30,000 to 200,000 cm⁻¹. α first reaches 10,000 cm⁻¹ at 6.50 eV and 100,000 cm⁻¹ at 7.90 eV.", "The cells' own indices are 1.574, 1.547, 1.581, 1.590, and those cells' mean density is 2.698 g/cm³."]}, "run_times": ["melt and quench on the learned potential PET-MAD-S 1.6 (with VASP's single points, to correct its pressure), 6 runs (99 atoms): 6,031 to 7,534 s each on 4 vCPUs (AMD EPYC).", "r²SCAN+rVV10 relaxation in VASP, 6 runs (99 atoms): 182 to 453 s each on 16 vCPUs (AMD EPYC, Intel Xeon).", "r²SCAN response to a field in VASP, 4 runs (99 atoms): 802 to 1,034 s each on 16 vCPUs (AMD EPYC, Intel Xeon).", "r²SCAN+rVV10 force constants in VASP, 4 runs (99 atoms): 371 to 668 s each on 16 vCPUs (AMD EPYC, Intel Xeon).", "r²SCAN+rVV10 elastic constants in VASP, 6 runs (99 atoms): 610 to 1,196 s each on 16 vCPUs (AMD EPYC, Intel Xeon).", "HSE06 levels in VASP, 4 runs (99 atoms): 79 to 137 s each on 16 vCPUs (AMD EPYC, Intel Xeon).", "r²SCAN optical spectrum in VASP, 4 runs (99 atoms): 330 to 499 s each on 16 vCPUs (AMD EPYC)."]}